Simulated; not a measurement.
{"formula": "Mg3(BO3)(OH)2F", "space_group": "Pm", "property": "band gap", "method": {"name": "HSE06, without phonons or spin–orbit coupling, but for the values that name the coupling", "program": "dft", "known_error": "In our tests on crystals other than halides to which it gave 4 to 6 eV, HSE06 missed 14 measured band gaps by 0.4 eV on average, nearly always too narrow, and 28 edges of absorption by as much, either way."}, "notes": ["Coordinates of k are in the reciprocal axes of the conventional cell."], "values": {"band_gap_eV": 5.81, "gap_type": "indirect", "valence_top_at": "zone-boundary point k = (0, 0.5, 0.5)", "conduction_bottom_at": "Γ", "least_direct_gap_eV": 5.87, "least_direct_gap_at": "Γ", "band_gap_with_spin_orbit_eV": 5.81}, "structure": {"cell": {"a": 8.925, "b": 3.117, "c": 8.943, "beta": 119.62}, "sites": [["Mg", "1a", 0, 0, 0], ["Mg", "1a", 0.2864, 0, 0.5927], ["Mg", "1a", 0.5921, 0, 0.3061], ["Mg", "1b", 0.255, 0.5, 0.9351], ["Mg", "1b", 0.659, 0.5, 0.6262], ["Mg", "1b", 0.9706, 0.5, 0.345], ["H", "1a", 0.4889, 0, 0.9882], ["H", "1a", 0.5988, 0, 0.7953], ["H", "1a", 0.788, 0, 0.1234], ["H", "1b", 0.7785, 0.5, 0.9519], ["B", "1a", 0.9607, 0, 0.6346], ["B", "1b", 0.2943, 0.5, 0.3001], ["O", "1a", 0.0275, 0, 0.5232], ["O", "1a", 0.0723, 0, 0.811], ["O", "1a", 0.4259, 0, 0.0495], ["O", "1a", 0.5364, 0, 0.6721], ["O", "1a", 0.7835, 0, 0.5673], ["O", "1a", 0.9113, 0, 0.174], ["O", "1b", 0.183, 0.5, 0.124], ["O", "1b", 0.2286, 0.5, 0.4122], ["O", "1b", 0.4713, 0.5, 0.3639], ["O", "1b", 0.8322, 0.5, 0.8816], ["F", "1b", 0.3224, 0.5, 0.7535], ["F", "1b", 0.7188, 0.5, 0.2708]], "relaxed_in": "r²SCAN", "starting_structure": "a calculated one from the Materials Project"}, "ground_state": {"method": "r²SCAN", "program": "dft", "energy_above_hull_meV_per_atom": 0, "band_gap_eV": 4.58, "magnetic_order": "none"}, "notes_on_the_results": {"notes": ["Spin–orbit coupling doesn't change the gap in r²SCAN on this structure, and so is taken not to change HSE06's."]}, "run_times": {"this_property": ["HSE06 single point with band energies (24 atoms, 30 k-points, bands at 7 k-points): 14 s on 16 vCPUs (AMD EPYC).", "r²SCAN+SOC single point with band energies (24 atoms, 48 k-points, with a search for the band edges over many further k-points): 82 s on 16 vCPUs (Intel Xeon).", "Together these used 26 vCPU-minutes.", "Of these, the runs added for a study of the band edges with spin–orbit coupling (methods run: r²SCAN+SOC) used 22 vCPU-minutes.", "A calculation may also rest on runs that weren't added for it."]}}